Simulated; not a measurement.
{"formula": "Rh2VSn", "space_group": "I4/mmm", "property": "a structure, formation energy and energy above competing phases from up to four learned potentials", "method": {"name": "a look by learned potentials, starting from the crystal as relaxed in r²SCAN", "program": "UPET 0.3.1; MACE 0.3.16; ASE 3.30", "run_in": "the learned potential PET-OMATPES", "as_run": ["Learned potentials relaxed the crystal again, with its symmetry kept, so the structure and all values here come from their relaxations and not from DFT's. They give no moments and no gap. This is PET-OMATPES's structure."], "in_general": "Up to four learned potentials, and not DFT, relax the crystal, its elements and its likeliest competing phases: PET-MAD 1.6 and PET-OMATPES, which learned r²SCAN, and PET-OMat and MACE-MPA-0, which learned PBE. The first that suits it gives the values. None has dispersion or tells magnetic orders apart. For nine in ten dense, nonmagnetic crystals, volume was within 1% of r²SCAN's, and energy above competing phases within 25 meV per atom. ASE relaxes each structure, and our own scripts compare their energies. A gas is taken as a solid, with a fixed correction to r²SCAN's gas in the potentials that learned that functional."}, "notes": ["potential | learned from | space group | volume (Å³ per atom) | formation energy (eV per atom) | height above the lowest mixture (meV per atom) | height above the formula's lowest other listed structure (meV per atom)", "Fixed settings of the potentials' relaxations of a crystal and its competing phases, unless a run says otherwise: BFGS moves the atoms and the cell together, in steps of up to 0.15 Å, until the forces are under 0.003 eV/Å or ten energies in a row lie within 0.04 meV per atom. It stops after 300 steps, or fewer in a cell of over 20 atoms, and has then settled only if its energy moved by under 2 meV per atom in the last fifth of those steps."], "values": {"volume_in_a_learned_potential_at_its_own_relaxed_structure_in_Å³_per_atom": 15.24, "formation_energy_in_a_learned_potential_at_its_own_relaxed_structures_in_eV_per_atom": -0.475, "energy_above_competing_phases_in_a_learned_potential_at_its_own_relaxed_structures_in_meV_per_atom": -23}, "structure": {"cell": {"a": 4.121, "c": 7.176}, "sites": [["Rh", "4d", 0, 0.5, 0.25], ["V", "2a", 0, 0, 0], ["Sn", "2b", 0, 0, 0.5]], "relaxed_in": "r²SCAN", "starting_structure": "a measured one from the Crystallography Open Database"}, "notes_on_the_results": {"notes": ["Learned potentials relaxed the crystal again, with its symmetry kept, so the structure and all values here come from their relaxations and not from DFT's. They give no moments and no gap. This is PET-OMATPES's structure.", "Relaxed Rh₂VSn: space group I4/mmm, 4 atoms in the primitive cell, 15.24 Å³ per atom, 10.23 g/cm³", "{\"group\": \"I4/mmm\", \"cell\": {\"a\": 4.123, \"c\": 7.173}, \"sites\": [[\"Rh\", \"4d\", 0, 0.5, 0.25], [\"V\", \"2a\", 0, 0, 0], [\"Sn\", \"2b\", 0, 0, 0.5]]}", "Neighbours: Rh has 4 V at 2.73 Å, 4 Sn at 2.73 Å and 4 Rh at 2.92 Å [cuboctahedron]. V has 8 Rh at 2.73 Å and 4 Sn at 2.92 Å [cuboctahedron]. Sn has 8 Rh at 2.73 Å and 4 V at 2.92 Å [cuboctahedron].", "PET-OMATPES | r²SCAN | I4/mmm | 15.24 | −0.475 | −23 | −49", "PET-OMat | PBE | I4/mmm | 15.43 | −0.396 | 22 | −75", "MACE-MPA-0 | PBE | I4/mmm | 15.13 | −0.429 | 19 | −68", "Each potential's energies are on its own scale. It relaxed the elements too, and the listed phases that were likeliest to compete: 11 compounds of other formulas and 2 other structures of this formula. In PET-OMATPES the energy above these competing phases is −23 meV per atom, which is the height above the mixture.", "PET-MAD is left out, since it learned from calculations without spin. Given the above, the following numbers count as no result, and can be far off. PET-MAD gave a volume of 14.94 Å³ per atom, a formation energy of −0.398 eV per atom, a height of 75 meV per atom above the lowest mixture and a height of −83 meV per atom above the formula's lowest other listed structure.", "In PET-OMATPES, MACE-MPA-0 and PET-MAD, the lowest mixture is 50% RhSn (structure by analogy, space group Pnma) and 50% VRh (from the Materials Project, space group Cmmm), by atoms. In PET-OMat, it is 50% RhSn (structure by analogy, space group Pnma) and 50% VRh (structure by analogy, space group P2/m), by atoms. In PET-OMATPES, the formula's lowest other listed structure is Rh₂VSn (from the Materials Project, space group Fm-3m). In PET-OMat, MACE-MPA-0 and PET-MAD, it is Rh₂VSn (from the Materials Project, space group I4/mmm).", "Relaxing the crystal took 5 steps in PET-OMATPES (from PET-OMat's result), 6 steps in PET-OMat and 6 steps in MACE-MPA-0."]}, "run_times": {"this_calculation": ["The learned potentials MACE-MPA-0, PET-MAD, PET-OMat and PET-OMATPES, relaxation in each, 19 runs: from 15 s (4 atoms) to 60 s (32 atoms) on 4 vCPUs, summing to 9.3 min."]}}